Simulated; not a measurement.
{"formula": "ScPd5Au2", "space_group": "Pbam", "property": "plasma frequency and Fermi velocity", "method": {"name": "r²SCAN", "program": "The DFT code and BoltzTraP2 26.3.1", "known_error": "In our tests on 28 metals, its plasma frequencies missed the measured ones by 13% in the median and were mostly too high, most of all in the magnets Fe and FeSn, at 1.7 and 2.6 times the measured."}, "notes": ["BoltzTraP2 interpolated the bands from 972 irreducible k-points. The sums over the Fermi surface are at 300 K, without spin–orbit coupling. The plasma frequency is Drude's, unscreened. All electrons are taken to have one mean free path λ, which isn't calculated. Correlations that make electrons heavier are left out."], "structure": {"cell": {"a": 5.603, "b": 11.21, "c": 4.056}, "sites": [["Sc", "2a", 0, 0, 0], ["Pd", "2c", 0, 0.5, 0], ["Pd", "4g", 0.0169, 0.2461, 0], ["Pd", "4h", 0.2352, 0.8786, 0.5], ["Au", "4h", 0.233, 0.6278, 0.5]], "relaxed_in": "r²SCAN", "starting_structure": "a calculated one from the Open Quantum Materials Database"}, "values": {"plasma_frequency_eV": 3.9, "rms_fermi_velocity_1e5_m_per_s": 5.94, "resistivity_times_mean_free_path_1e-16_ohm_m2": 20.5, "lowest_plasma_frequency_eV": 3.05, "highest_plasma_frequency_eV": 4.54, "resistivity_times_mean_free_path_along_best_axis_1e-16_ohm_m2": 15.8, "resistivity_times_mean_free_path_along_worst_axis_1e-16_ohm_m2": 30.1}, "ground_state": {"method": "r²SCAN", "program": "dft", "energy_above_hull_meV_per_atom": 3, "magnetic_order": "none"}, "notes_on_the_results": {"notes": ["The plasma frequency is 4.54 eV along a, 3.97 along b and 3.05 along c, with a root mean square of 3.90. On their own k-mesh, these sums have 0.26 states per eV and atom at the Fermi level.", "The resistivity times λ is 15.8 × 10⁻¹⁶ Ω m² along a, 20.1 along b and 30.1 along c, with a harmonic mean of 20.5."]}, "run_times": {"this_property": ["r²SCAN single point with band energies, 8 runs (16 atoms, 180 k-points): from 24 s (bands at 64 k-points) to 56 s (bands at 320 k-points) on 16 vCPUs (Intel Xeon), summing to 5.5 min.", "BoltzTraP2, band interpolation and Boltzmann transport, 4 runs (16 atoms, 8 bands): from 6 s (150 irreducible k-points) to 18 s (972 irreducible k-points) on 4 vCPUs (Intel Xeon), summing to 42 s.", "Together these used 92 vCPU-minutes."]}}